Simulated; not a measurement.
{"formula": "Sc4RhCu2Ag", "space_group": "R-3m", "property": "optical response and colour of a metal", "method": {"name": "r²SCAN", "program": "dft", "known_error": "In our tests on 21 metals, its reflectance near 633 nm missed the measured one by 4 percentage points in the median, but by 19 to 28 in copper, TiN and AuAl₂, and in an earlier test by 38 in VN."}, "notes": ["The spectrum is that of independent particles, without local fields or spin–orbit coupling. The free electrons' damping isn't calculated, but taken as 0.1 eV. The transitions between bands are smeared by 0.1 eV, and their lifetimes, which would smooth peaks and dips, are left out.", "A reflectance is a flat surface's at normal incidence, and the colour is that of its mirror reflection in daylight. They and ε are means over polarisations. The film is free-standing and has that mean ε, and the sunlight is AM1.5G. The sphere is far smaller than the wavelength, and a value for a range is a mean over photon energy. The dip is the lowest clear local minimum from 390 to 750 nm, and its place is only rough.", "r²SCAN puts the filled d bands of Cu too high, so any transitions from them begin too low, in a true metal by some tenths of an eV.", "The lowest plasmon is taken as the first energy at which ε₁ rises through zero with an ε₂ under 2, or under 5 if that zero is sharp. The strongest peak of energy loss can lie far higher. Over 8 eV ε₁ often grazes zero, so the plasmon can be many eV wide, and another zero could have counted. Its energy hasn't been tested against measurement."], "values": {"unscreened_plasma_energy_of_free_electrons_eV": 4.85, "least_unscreened_plasma_energy_over_polarisations_eV": 4.65, "polarisation_of_plasmon_and_onset": "none, as they are those of the mean ε", "lowest_plasmon_eV": 12.45, "interband_onset_eV": null, "reflectance_percent": {"450 nm": 31, "550 nm": 36, "633 nm": 52, "650 nm": 54}, "permittivity_at_633_nm": {"ε1": -4.0, "ε2": 7.5}, "dip_in_reflectance": {"wavelength_nm": 440, "reflectance_percent": 31}, "interband_ε2": {"0.5 eV": 65, "0.75 eV": 26, "1 eV": 14, "1.25 eV": 12, "1.5 eV": 9.5, "2 eV": 6.9, "3 eV": 7.7, "5 eV": 8.9}, "plasmonic_quality_−ε1/ε2_at_633_nm": 0.53, "colour_CIELAB": {"L*": 69, "a*": 9, "b*": 10, "C*": 14}, "sunlight_absorbed_by_an_opaque_piece_percent": 41, "daylight_through_a_10_nm_film_percent": 51, "width_of_hyperbolic_range_eV": 0.0, "absorption_of_a_small_sphere_in_water_um2_per_um3": {"400 to 700 nm": 25, "700 to 1350 nm": 8.1}, "mean_interband_ε2_from_800_to_2500_nm": 21}, "structure": {"cell": {"a": 4.637, "c": 22.724}, "sites": [["Sc", "6c", 0, 0, 0.1201], ["Sc", "6c", 0, 0, 0.3711], ["Rh", "3a", 0, 0, 0], ["Cu", "6c", 0, 0, 0.2491], ["Ag", "3b", 0, 0, 0.5]], "relaxed_in": "r²SCAN", "starting_structure": "a calculated one from the Alexandria database"}, "ground_state": {"method": "r²SCAN", "program": "dft", "energy_above_hull_meV_per_atom": 14, "magnetic_order": "none"}, "notes_on_the_results": {"notes": ["The free electrons' plasma energy is 4.85 eV (4.9 across c and 4.7 along c). The mean ε₁ first rises through zero at 2.26 eV, but with an ε₂ of 6.7 that is too damped to count as a plasmon. The lowest zero that is sharp, or has little loss, is the plasmon at 12.45 eV.", "Up to 8 eV, the mean ε₂ of the transitions between bands has a local peak of 11 at 4.3 eV. It is already over 1 at 0.3 eV, the lowest energy that is looked at, so no onset is given. A clear window, in which it stays under 1 just above the plasmon, is looked for only where the plasmon lies under 5 eV.", "Between 0.5 and 5 eV, a small sphere of it in water absorbs with its most prominent peak at 2.10 eV, where its cross-section for each volume is 32 μm² per μm³ and ε is −2.0 + 6.5i. By 5 eV that cross-section has risen further, to 56. The sphere's plasmon needs ε₁ near −3.5 and a small ε₂.", "From 4.58 eV to 4.91 eV, ε₁ is negative for one polarisation and positive for another, and that is the widest of several such stretches. But to count as hyperbolic it has to be larger in size than ε₂ in both, and no such range is 0.05 eV wide. Within that stretch it comes nearest at 4.82 eV, where ε is 0.78 + 9.2i across c and −0.82 + 9.8i along c."]}, "run_times": {"this_property": ["r²SCAN single point with independent-particle optics (8 atoms, 500 k-points, 127 bands, k·p interpolation between the k-points): 87 s on 4 vCPUs (AMD EPYC)."]}}